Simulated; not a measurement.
{"formula": "BaSb2", "space_group": "P2_1/m", "property": "surface energy and work function", "of": {"face": "(0 0 1)", "terminations": ["Sb, with Sb at 0.40 Å beneath it as cut", "Ba, with Sb at 1.04 Å beneath it as cut"]}, "method": {"name": "r²SCAN+rVV10 on a slab", "program": "dft", "known_error": "In our r²SCAN tests, work functions were 0.2 eV too low on average and up to 0.7 (37 faces of 16 crystals), and five elements' mean surface energies within 21% of measurement; compounds' are untested."}, "notes": ["The surface stress is rough: in our test on one face of a metal, it went from 0.8 to 1.9 N/m with the mesh and the thickness.", "The cut breaks 17.6 Ba–Sb (3.54 to 3.66 Å) bonds per nm², for the two new faces together.", "The slab's two sides differ, so its energy and stress are their means, and any pair of numbers is in the order of the terminations.", "The slab is bare and stoichiometric. A learned potential (PET-OMat) chose its cut and starting positions, from which r²SCAN+rVV10 relaxed it, with its middle held. A reconstruction may have been missed, and no other thickness was tried.", "The values leave out spin–orbit coupling."], "caution": "The crystal's structure or ground state is in some doubt; see the notes after the results.", "values": {"mean_surface_energy_J_per_m2": 0.87, "work_function_eV": [5.05, 2.09], "mean_tensile_surface_stress_averaged_over_directions_N_per_m": 0.3, "outer_atoms_move_out_from_slab_middle_A": [{"Sb": 0.08}, {"Ba": -0.22}]}, "structure": {"cell": {"a": 5.194, "b": 4.388, "c": 9.469, "beta": 101.13}, "sites": [["Ba", "2e", 0.0859, 0.25, 0.2152], ["Sb", "2e", 0.4536, 0.25, 0.8965], ["Sb", "2e", 0.6704, 0.25, 0.4782]], "relaxed_in": "r²SCAN+rVV10", "starting_structure": "a calculated one from the Materials Project", "slab": {"atoms": 12, "thickness_A": 18.6, "surface_cell": {"a": 4.39, "b": 5.19, "gamma": 90.0}}}, "ground_state": {"method": "r²SCAN+rVV10", "program": "dft", "energy_above_hull_meV_per_atom": 0, "magnetic_order": "none"}, "notes_on_the_results": {"notes": ["Another cut of this face gives 0.72 J/m², as the mean of its two sides.", "Another cut of this face gives 0.75 J/m².", "The remaining notes are on the crystal's structure and ground state.", "The ground state's bands, in r²SCAN+rVV10, touch or overlap only slightly, and that functional can close a real gap."]}, "run_times": {"this_property": ["The learned potential PET-OMat, first guess at the structure, which DFT may not use (6 atoms): 9 s on 4 vCPUs (AMD EPYC).", "The learned potential PET-OMat, screening and relaxations of candidate slabs, 3 runs (at most 112 atoms): from 32 s (1 face) to 2.0 min (14 faces) on 16 vCPUs, summing to 3.1 min.", "r²SCAN+rVV10 relaxation in a fixed cell, 5 runs (cell with vacuum): from 23 s (12 atoms, 63 k-points, 7 steps) to 1.8 min (24 atoms, 36 k-points, 7 steps) on 16 vCPUs (AMD EPYC), summing to 4.5 min.", "r²SCAN+rVV10 single point, 9 runs: from 15 s (6 atoms, 1,014 k-points) to 66 s (24 atoms, 64 k-points, cell with vacuum) on 16 vCPUs (AMD EPYC), summing to 4.5 min.", "Together these used 3.2 vCPU-hours.", "These runs were for 5 cuts of its faces together."]}}